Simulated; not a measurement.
{"formula": "C9H14Cl2OTi", "space_group": "P2_1", "property": "orbital make-up of the electronic states", "method": {"name": "r²SCAN+rVV10, with Löwdin's projections of the states", "program": "our DFT code", "known_error": "In our tests on 61 crystals, our DFT code and VASP agreed within 0.05 eV on a centre and 1 point on a share nine times in ten, but another choice of orbitals often changes a share by 10 to 60% of itself, and typically moves a centre by 0.1 eV, or by 0.3 for an early metal's d and 0.7 for a metal's p."}, "notes": ["Our DFT code projects the states on free atoms' orbitals, made orthogonal by Löwdin's method, and our own script averages over energy, so counts and shares are approximate.", "A shell's centre is the mean energy of the middle 80% of its filled states, over all its element's atoms, and its marks are the means around their 10% and 90% points. Its count includes its share of the bonds, so a formally empty shell has one too.", "Energies are from the valence-band top, and states are counted down to −12 eV. A shell may have gaps between its marks, so its centre is a mean and needn't be a level. Weight in a distant band can pull a mark far out, and the centre too.", "The shares of the highest filled and the lowest empty state are means over any states that are degenerate with them. Those within 0.3 eV can differ, since a flatter band nearby can outweigh that state.", "The rest of the states lies in shells that aren't named, such as most elements' outer s, or in no orbital, as between the atoms. Most metals' empty p shells aren't projected on, so their neighbours' counts and shares take in part of that weight.", "The remaining notes are on the crystal's structure and ground state.", "In a crystal of molecules, the gap in r²SCAN+rVV10 was typically 35 to 45% narrower than by G₀W₀ in our tests."], "caution": "Some of these results are doubtful; see the notes after them.", "values": {"filled_shells": {"Ti 3d": {"electrons_per_atom": 2.3, "centre_eV": -1.56, "lower_mark_eV": -4.2, "upper_mark_eV": -0.1}, "H 1s": {"electrons_per_atom": 0.7, "centre_eV": -5.47, "lower_mark_eV": -10.8, "upper_mark_eV": -2.3}, "C 2p": {"electrons_per_atom": 3.0, "centre_eV": -4.24, "lower_mark_eV": -8.0, "upper_mark_eV": -0.7}, "O 2p": {"electrons_per_atom": 4.4, "centre_eV": -4.23, "lower_mark_eV": -8.0, "upper_mark_eV": -1.0}, "Cl 3p": {"electrons_per_atom": 5.5, "centre_eV": -2.0, "lower_mark_eV": -3.2, "upper_mark_eV": -1.1}}, "shares_within_0.3_eV_of_the_valence_band_top_percent": {"C 2p": 53, "Ti 3d": 25, "Cl 3p": 8, "H 1s": 4, "O 2p": 4, "the rest": 6}, "shares_within_0.3_eV_of_the_conduction_band_bottom_percent": {"Ti 3d": 82, "Cl 3p": 7, "C 2p": 6, "H 1s": 2, "O 2p": 1, "the rest": 2}, "shares_of_the_highest_filled_state_percent": {"C 2p": 54, "Ti 3d": 23, "Cl 3p": 9, "O 2p": 4, "H 1s": 4, "the rest": 6}, "shares_of_the_lowest_empty_state_percent": {"Ti 3d": 82, "C 2p": 8, "Cl 3p": 6, "H 1s": 2, "the rest": 2}}, "structure": {"cell": {"a": 6.796, "b": 9.093, "c": 9.06, "beta": 109.13}, "sites": [["Ti", "2a", 0.1756, 0.0038, 0.2156], ["H", "2a", 0.1105, 0.3927, 0.0476], ["H", "2a", 0.1229, 0.5882, 0.0501], ["H", "2a", 0.1435, 0.0832, 0.5723], ["H", "2a", 0.1932, 0.413, 0.5723], ["H", "2a", 0.2182, 0.8945, 0.6048], ["H", "2a", 0.2214, 0.1721, 0.9401], ["H", "2a", 0.2297, 0.4867, 0.9253], ["H", "2a", 0.2133, 0.8777, 0.915], ["H", "2a", 0.2527, 0.5972, 0.5417], ["H", "2a", 0.3488, 0.4562, 0.3514], ["H", "2a", 0.3858, 0.0352, 0.7161], ["H", "2a", 0.4765, 0.3195, 0.491], ["H", "2a", 0.4896, 0.2421, 0.2223], ["H", "2a", 0.4718, 0.7667, 0.1812], ["C", "2a", 0.1048, 0.4906, 0.9764], ["C", "2a", 0.274, 0.007, 0.6019], ["C", "2a", 0.3149, 0.0958, 0.0262], ["C", "2a", 0.3094, 0.9408, 0.0131], ["C", "2a", 0.3204, 0.4895, 0.5805], ["C", "2a", 0.4548, 0.1325, 0.175], ["C", "2a", 0.4378, 0.4367, 0.4744], ["C", "2a", 0.4455, 0.8821, 0.1538], ["C", "2a", 0.4631, 0.5005, 0.7451], ["O", "2a", 0.3723, 0.021, 0.4853], ["Cl", "2a", 0.0436, 0.2148, 0.2867], ["Cl", "2a", 0.095, 0.7787, 0.2973]], "relaxed_in": "r²SCAN+rVV10", "starting_structure": "a measured one from the Crystallography Open Database"}, "ground_state": {"method": "r²SCAN+rVV10", "program": "our DFT code", "energy_above_hull_meV_per_atom": 184, "magnetic_order": "none"}, "notes_on_the_results": {"notes": ["What a shell has below the lowest energy that is counted, as in the 2s bands of N, O and F, is left out, so its count can be short. That limit may run through a band here, so the marks and centres of H 1s may depend on it."]}, "run_times": {"this_property": ["Our DFT code, r²SCAN+rVV10 single point with density of states (54 atoms, 36 k-points, 378-point k-mesh for the density of states): 3.2 min on 16 vCPUs (Intel Xeon)."]}}